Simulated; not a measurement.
{"series": "Responses to fields and strains: HfO2 with n Ce on cation sites, in a cell of 32 formula units, with the dopants filling adjacent cation planes in turn, normal to the polar phase's c axis, stress-free", "what_changes": "the number n", "about": "These values are gathered from the members' own records, and the series may have further members that aren't given here. A pair of members is compared in the methods that have both. The methods disagree on it if two put it in opposite orders, each by more than any stated margin, and it's otherwise too close to tell if one is within that margin. Signs are counted likewise. A percentage is null where the mean size is within the margin. Agreement between methods doesn't show that they're right.", "quantities": [{"quantity": "the polar phase's mean static permittivity", "methods_and_checks": ["DFT, for one domain at 0 K, from structures that the learned potential PET-MAD proposed. Each functional has its own relaxations. Against measurements, the static permittivity of stress-free cells in r²SCAN+rVV10 had errors of −31 to +145% (8 values) in HfO2 and its alloys and −11 to +27% (6 values) in ZrO2 and its alloys."], "members": [{"member": "n = 0 (Hf32O64)", "r²SCAN+rVV10": 20.9, "r²SCAN": 21.6, "PBEsol": 22.3, "LDA": 21.1, "HSE06": 20.8}, {"member": "n = 2 (Hf30Ce2O64)", "r²SCAN+rVV10": 22.2, "r²SCAN": 23.0, "PBEsol": 23.7, "LDA": 22.5, "HSE06": 22.0}, {"member": "n = 4 (Hf28Ce4O64)", "r²SCAN+rVV10": 23.7, "r²SCAN": 24.5, "PBEsol": 25.3, "LDA": 24.1, "HSE06": 23.5}], "agreement": {"margin": 0.2, "all methods": {"on_each_member's_sign": {"agree": 3, "disagree": 0}, "on_each_pair's_order": {"agree": 3, "disagree": 0}}, "r²SCAN against r²SCAN+rVV10": {"on_each_member's_sign": {"agree": 3, "disagree": 0}, "on_each_pair's_order": {"agree": 3, "disagree": 0}, "mean_difference": 0.767, "mean_absolute_difference_as_percent_of_the_mean_size": 3.4, "mean_absolute_difference_in_changes_between_members_as_percent_of_their_mean_size": 3.6}, "PBEsol against r²SCAN+rVV10": {"on_each_member's_sign": {"agree": 3, "disagree": 0}, "on_each_pair's_order": {"agree": 3, "disagree": 0}, "mean_difference": 1.5, "mean_absolute_difference_as_percent_of_the_mean_size": 6.7, "mean_absolute_difference_in_changes_between_members_as_percent_of_their_mean_size": 7.1}, "LDA against r²SCAN+rVV10": {"on_each_member's_sign": {"agree": 3, "disagree": 0}, "on_each_pair's_order": {"agree": 3, "disagree": 0}, "mean_difference": 0.3, "mean_absolute_difference_as_percent_of_the_mean_size": 1.3, "mean_absolute_difference_in_changes_between_members_as_percent_of_their_mean_size": 7.1}, "HSE06 against r²SCAN+rVV10": {"on_each_member's_sign": {"agree": 3, "disagree": 0}, "on_each_pair's_order": {"agree": 3, "disagree": 0}, "mean_difference": -0.167, "mean_absolute_difference_as_percent_of_the_mean_size": 0.7, "mean_absolute_difference_in_changes_between_members_as_percent_of_their_mean_size": 3.6}}}, {"quantity": "the polar phase's e33, in C/m²", "methods_and_checks": ["DFT, for one domain at 0 K, from structures that the learned potential PET-MAD proposed. Each functional has its own relaxations. Signs are for an axis along the polarisation, as counted from the fluorite structure. This quantity wasn't checked against measurements in HfO2 or ZrO2."], "members": [{"member": "n = 0 (Hf32O64)", "r²SCAN+rVV10": -1.4, "r²SCAN": -1.27, "PBEsol": -1.34, "LDA": -1.47, "HSE06": -1.3}, {"member": "n = 2 (Hf30Ce2O64)", "r²SCAN+rVV10": -1.54, "r²SCAN": -1.38, "PBEsol": -1.45, "LDA": -1.62, "HSE06": -1.38}, {"member": "n = 4 (Hf28Ce4O64)", "r²SCAN+rVV10": -1.54, "r²SCAN": -1.38, "PBEsol": -1.44, "LDA": -1.59, "HSE06": -1.36}], "agreement": {"margin": 0.015, "all methods": {"on_each_member's_sign": {"agree": 3, "disagree": 0}, "on_each_pair's_order": {"agree": 2, "disagree": 0, "too_close_to_tell": 1}}, "r²SCAN against r²SCAN+rVV10": {"on_each_member's_sign": {"agree": 3, "disagree": 0}, "on_each_pair's_order": {"agree": 2, "disagree": 0, "too_close_to_tell": 1}, "mean_difference": 0.15, "mean_absolute_difference_as_percent_of_the_mean_size": 10.0, "mean_absolute_difference_in_changes_between_members_as_percent_of_their_mean_size": 21.4}, "PBEsol against r²SCAN+rVV10": {"on_each_member's_sign": {"agree": 3, "disagree": 0}, "on_each_pair's_order": {"agree": 2, "disagree": 0, "too_close_to_tell": 1}, "mean_difference": 0.0833, "mean_absolute_difference_as_percent_of_the_mean_size": 5.6, "mean_absolute_difference_in_changes_between_members_as_percent_of_their_mean_size": 28.6}, "LDA against r²SCAN+rVV10": {"on_each_member's_sign": {"agree": 3, "disagree": 0}, "on_each_pair's_order": {"agree": 2, "disagree": 0, "too_close_to_tell": 1}, "mean_difference": -0.0667, "mean_absolute_difference_as_percent_of_the_mean_size": 4.5, "mean_absolute_difference_in_changes_between_members_as_percent_of_their_mean_size": 21.4}, "HSE06 against r²SCAN+rVV10": {"on_each_member's_sign": {"agree": 3, "disagree": 0}, "on_each_pair's_order": {"agree": 2, "disagree": 0, "too_close_to_tell": 1}, "mean_difference": 0.147, "mean_absolute_difference_as_percent_of_the_mean_size": 9.8, "mean_absolute_difference_in_changes_between_members_as_percent_of_their_mean_size": 57.1}}}, {"quantity": "the polar phase's d33 with its plane clamped, in pm/V", "methods_and_checks": ["DFT, for one domain at 0 K, from structures that the learned potential PET-MAD proposed. Each functional has its own relaxations. Signs are for an axis along the polarisation, as counted from the fluorite structure. This quantity wasn't checked against measurements in HfO2 or ZrO2."], "members": [{"member": "n = 0 (Hf32O64)", "r²SCAN+rVV10": -3.42, "r²SCAN": -3.1, "PBEsol": -3.42, "LDA": -3.64, "HSE06": -3.11}, {"member": "n = 2 (Hf30Ce2O64)", "r²SCAN+rVV10": -3.92, "r²SCAN": -3.49, "PBEsol": -3.84, "LDA": -4.14, "HSE06": -3.4}, {"member": "n = 4 (Hf28Ce4O64)", "r²SCAN+rVV10": -3.97, "r²SCAN": -3.51, "PBEsol": -3.83, "LDA": -4.07, "HSE06": -3.35}], "agreement": {"margin": 0.05, "all methods": {"on_each_member's_sign": {"agree": 3, "disagree": 0}, "on_each_pair's_order": {"agree": 2, "disagree": 0, "too_close_to_tell": 1}}, "r²SCAN against r²SCAN+rVV10": {"on_each_member's_sign": {"agree": 3, "disagree": 0}, "on_each_pair's_order": {"agree": 2, "disagree": 0, "too_close_to_tell": 1}, "mean_difference": 0.403, "mean_absolute_difference_as_percent_of_the_mean_size": 10.7, "mean_absolute_difference_in_changes_between_members_as_percent_of_their_mean_size": 25.5}, "PBEsol against r²SCAN+rVV10": {"on_each_member's_sign": {"agree": 3, "disagree": 0}, "on_each_pair's_order": {"agree": 2, "disagree": 0, "too_close_to_tell": 1}, "mean_difference": 0.0733, "mean_absolute_difference_as_percent_of_the_mean_size": 1.9, "mean_absolute_difference_in_changes_between_members_as_percent_of_their_mean_size": 25.5}, "LDA against r²SCAN+rVV10": {"on_each_member's_sign": {"agree": 3, "disagree": 0}, "on_each_pair's_order": {"agree": 2, "disagree": 0, "too_close_to_tell": 1}, "mean_difference": -0.18, "mean_absolute_difference_as_percent_of_the_mean_size": 4.8, "mean_absolute_difference_in_changes_between_members_as_percent_of_their_mean_size": 21.8}, "HSE06 against r²SCAN+rVV10": {"on_each_member's_sign": {"agree": 3, "disagree": 0}, "on_each_pair's_order": {"agree": 2, "disagree": 0, "too_close_to_tell": 1}, "mean_difference": 0.483, "mean_absolute_difference_as_percent_of_the_mean_size": 12.8, "mean_absolute_difference_in_changes_between_members_as_percent_of_their_mean_size": 56.4}}}, {"quantity": "the tetragonal phase's mean static permittivity", "methods_and_checks": ["DFT, for one domain at 0 K, from structures that the learned potential PET-MAD proposed. Each functional has its own relaxations. Against measurements, the static permittivity of stress-free cells in r²SCAN+rVV10 had errors of −31 to +145% (8 values) in HfO2 and its alloys and −11 to +27% (6 values) in ZrO2 and its alloys."], "members": [{"member": "n = 0 (Hf32O64)", "r²SCAN+rVV10": 79.6, "r²SCAN": 122.1, "PBEsol": 85.4, "LDA": 56.2, "HSE06": 81.3}, {"member": "n = 2 (Hf30Ce2O64)", "r²SCAN+rVV10": 76.2, "r²SCAN": 123.9, "PBEsol": 79.0, "LDA": 52.5, "HSE06": 81.2}, {"member": "n = 4 (Hf28Ce4O64)", "note": "In every method the tetragonal cell has distorted with the cell's own period, and only 32 to 36% of the Hf and Zr that could have eight bonds keep them. That can halve its permittivity.", "r²SCAN+rVV10": 29.0, "r²SCAN": 30.8, "PBEsol": 30.9, "LDA": 29.0, "HSE06": 30.7}], "agreement": {"margin": 0.6, "all methods": {"on_each_member's_sign": {"agree": 3, "disagree": 0}, "on_each_pair's_order": {"agree": 2, "disagree": 1}}, "r²SCAN against r²SCAN+rVV10": {"on_each_member's_sign": {"agree": 3, "disagree": 0}, "on_each_pair's_order": {"agree": 2, "disagree": 1}, "mean_difference": 30.7, "mean_absolute_difference_as_percent_of_the_mean_size": 49.8, "mean_absolute_difference_in_changes_between_members_as_percent_of_their_mean_size": 90.7}, "PBEsol against r²SCAN+rVV10": {"on_each_member's_sign": {"agree": 3, "disagree": 0}, "on_each_pair's_order": {"agree": 3, "disagree": 0}, "mean_difference": 3.5, "mean_absolute_difference_as_percent_of_the_mean_size": 5.7, "mean_absolute_difference_in_changes_between_members_as_percent_of_their_mean_size": 7.7}, "LDA against r²SCAN+rVV10": {"on_each_member's_sign": {"agree": 3, "disagree": 0}, "on_each_pair's_order": {"agree": 3, "disagree": 0}, "mean_difference": -15.7, "mean_absolute_difference_as_percent_of_the_mean_size": 25.5, "mean_absolute_difference_in_changes_between_members_as_percent_of_their_mean_size": 46.8}, "HSE06 against r²SCAN+rVV10": {"on_each_member's_sign": {"agree": 3, "disagree": 0}, "on_each_pair's_order": {"agree": 2, "disagree": 0, "too_close_to_tell": 1}, "mean_difference": 2.8, "mean_absolute_difference_as_percent_of_the_mean_size": 4.5, "mean_absolute_difference_in_changes_between_members_as_percent_of_their_mean_size": 6.5}}}, {"quantity": "the monoclinic phase's mean static permittivity", "methods_and_checks": ["DFT, for one domain at 0 K, from structures that the learned potential PET-MAD proposed. Each functional has its own relaxations. Against measurements, the static permittivity of stress-free cells in r²SCAN+rVV10 had errors of −31 to +145% (8 values) in HfO2 and its alloys and −11 to +27% (6 values) in ZrO2 and its alloys."], "members": [{"member": "n = 0 (Hf32O64)", "r²SCAN+rVV10": 17.3, "r²SCAN": 17.6, "PBEsol": 18.2, "LDA": 17.5, "HSE06": 17.0}, {"member": "n = 2 (Hf30Ce2O64)", "r²SCAN+rVV10": 18.2, "r²SCAN": 18.6, "PBEsol": 19.1, "LDA": 18.3, "HSE06": 17.8}, {"member": "n = 4 (Hf28Ce4O64)", "r²SCAN+rVV10": 19.2, "r²SCAN": 19.6, "PBEsol": 20.1, "LDA": 19.2, "HSE06": 18.8}], "agreement": {"margin": 0.2, "all methods": {"on_each_member's_sign": {"agree": 3, "disagree": 0}, "on_each_pair's_order": {"agree": 3, "disagree": 0}}, "r²SCAN against r²SCAN+rVV10": {"on_each_member's_sign": {"agree": 3, "disagree": 0}, "on_each_pair's_order": {"agree": 3, "disagree": 0}, "mean_difference": 0.367, "mean_absolute_difference_as_percent_of_the_mean_size": 2.0, "mean_absolute_difference_in_changes_between_members_as_percent_of_their_mean_size": 5.3}, "PBEsol against r²SCAN+rVV10": {"on_each_member's_sign": {"agree": 3, "disagree": 0}, "on_each_pair's_order": {"agree": 3, "disagree": 0}, "mean_difference": 0.9, "mean_absolute_difference_as_percent_of_the_mean_size": 4.9, "mean_absolute_difference_in_changes_between_members_as_percent_of_their_mean_size": 0.0}, "LDA against r²SCAN+rVV10": {"on_each_member's_sign": {"agree": 3, "disagree": 0}, "on_each_pair's_order": {"agree": 3, "disagree": 0}, "mean_difference": 0.1, "mean_absolute_difference_as_percent_of_the_mean_size": 0.5, "mean_absolute_difference_in_changes_between_members_as_percent_of_their_mean_size": 10.5}, "HSE06 against r²SCAN+rVV10": {"on_each_member's_sign": {"agree": 3, "disagree": 0}, "on_each_pair's_order": {"agree": 3, "disagree": 0}, "mean_difference": -0.367, "mean_absolute_difference_as_percent_of_the_mean_size": 2.0, "mean_absolute_difference_in_changes_between_members_as_percent_of_their_mean_size": 5.3}}}]}